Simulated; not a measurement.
{"formula": "ScMnSi", "space_group": "P4/nmm", "property": "orbital make-up of the electronic states", "method": {"name": "r²SCAN, with Löwdin's projections of the states", "program": "our DFT code", "known_error": "In our tests on 61 crystals, our DFT code and VASP agreed within 0.05 eV on a centre and 1 point on a share nine times in ten, but another choice of orbitals often changes a share by 10 to 60% of itself, and typically moves a centre by 0.1 eV, or by 0.3 for an early metal's d and 0.7 for a metal's p."}, "notes": ["Our DFT code projects the states on free atoms' orbitals, made orthogonal by Löwdin's method, and our own script averages over energy, so counts and shares are approximate.", "A shell's centre is the mean energy of the middle 80% of its filled states, over all its element's atoms, and its marks are the means around their 10% and 90% points. Its count includes its share of the bonds, so a formally empty shell has one too.", "Energies are from the Fermi level, and states are counted down to −12 eV, or −17 for Sc 3d and Si 3p. A shell may have gaps between its marks, so its centre is a mean and needn't be a level. Weight in a distant band can pull a mark far out, and the centre too.", "Densities of states are of both spins, and are converged to about 5%, except beside narrow peaks and in dips. Those at the Fermi level are averaged over about 0.1 eV, so beside a steep edge they take in its tail.", "The rest of the states lies in shells that aren't named, such as most elements' outer s, or in no orbital, as between the atoms. Most metals' empty p shells aren't projected on, so their neighbours' counts and shares take in part of that weight.", "The d shell of Sc is wide enough to take in part of the neighbours' states, so its weight in the filled states and at the Fermi level can be too high.", "The remaining notes are on the crystal's structure and ground state.", "r²SCAN can give a metal moments that are too large, or that the real one lacks, and can choose the wrong order.", "r²SCAN's large moments on Mn made several metals' volumes over 5% too large in our tests."], "caution": "The crystal's structure or ground state is in some doubt; see the notes after the results.", "structure": {"origin_choice": 2, "cell": {"a": 3.839, "c": 6.803}, "sites": [["Sc", "2c", 0.25, 0.25, 0.3456], ["Mn", "2a", 0.75, 0.25, 0], ["Si", "2c", 0.25, 0.25, 0.7624]], "relaxed_in": "r²SCAN", "starting_structure": "a calculated one from the Open Quantum Materials Database"}, "values": {"filled_shells": {"Sc 3d": {"electrons_per_atom": 1.9, "centre_eV": -1.91, "lower_mark_eV": -5.7, "upper_mark_eV": -0.2}, "Mn 3d": {"electrons_per_atom": 5.7, "centre_eV": -3.1, "lower_mark_eV": -4.6, "upper_mark_eV": -1.0}, "Si 3p": {"electrons_per_atom": 3.5, "centre_eV": -3.01, "lower_mark_eV": -5.0, "upper_mark_eV": -1.2}}, "states_at_the_fermi_level_per_eV_per_atom": 0.69, "mean_states_per_eV_per_atom_in_ranges_from_the_fermi_level": {"−1.5 to 0 eV": 0.55, "−0.3 to 0 eV": 0.68, "0 to 0.3 eV": 0.77, "0 to 1.5 eV": 0.8}, "shares_at_the_fermi_level_percent": {"Mn 3d": 44, "Sc 3d": 38, "Si 3p": 7, "the rest": 11}, "states_at_the_fermi_level_per_eV_per_atom_of_its_element": {"Sc 3d": 0.78, "Mn 3d": 0.92, "Si 3p": 0.15}}, "ground_state": {"method": "r²SCAN", "program": "our DFT code", "energy_above_hull_meV_per_atom": 33, "magnetic_order": "antiferromagnetic"}, "notes_on_the_results": {"notes": ["Within 1.5 eV of the Fermi level the density of states, per eV and atom and averaged over about 0.1 eV, is highest (1.32) at the upper end of that range. Within 1.5 eV of the Fermi level it is lowest (0.39) at −0.65 eV.", "The remaining notes are on the crystal's structure and ground state.", "The crystal lies 33 meV per atom above another structure of this formula, one built by analogy with a form of ScFeSi, in space group Pnma.", "Another structure of this formula, one from the Materials Project in space group P-62m, lies 24 meV per atom below the crystal."]}, "run_times": {"this_property": ["Our DFT code, r²SCAN single point with density of states (6 atoms, 405 k-points, 2,890-point k-mesh for the density of states, spin-polarised): 35 s on 16 vCPUs (AMD EPYC)."]}}